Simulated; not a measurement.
{"formula": "Zn2SnSiN4", "space_group": "I-4", "property": "Raman spectrum", "method": {"name": "harmonic modes at Γ, from force constants, Born charges and Raman tensors by perturbation theory in r²SCAN, with Placzek's formula for a powder's areas at 532 nm and 300 K, off resonance", "program": "The DFT code, with our own scripts for the modes, their symmetries and their areas", "known_error": "In our tests on 40 insulators, half of 110 measured Raman lines were met within 1.4%, and nine in ten within 7%; the line of largest area was the one that is measured strongest in 8 of 10 crystals (whose spectra we took from memory), and no efficiency was set against a measured one."}, "notes": ["Strongest means of largest area. Widths aren't calculated, and a narrow line may stand taller.", "Only a few kinds of bond are examined in naming a mode's motion, so it may also stretch others.", "Stability away from Γ wasn't calculated.", "The values leave out spin–orbit coupling.", "The remaining notes are on the crystal's structure and ground state.", "The gap in r²SCAN is typically 20 to 30% too narrow, by our tests."], "caution": "Some of these results are doubtful; see the notes after them.", "values": {"lines_allowed_by_symmetry": 15, "strongest_line_cm-1": 600, "strongest_line_percent_of_area": 73, "strongest_line_efficiency_1e-9_per_cm_per_sr": 790, "total_efficiency_1e-9_per_cm_per_sr": 1100, "lines": [{"frequency_cm-1": 162, "symmetry": "E", "area_percent_of_strongest": 3, "kinetic_energy_and_motion": "Zn 78%, Sn 15%"}, {"frequency_cm-1": 166, "symmetry": "B", "area_percent_of_strongest": "<1", "kinetic_energy_and_motion": "Zn 66%, Sn 31%"}, {"frequency_cm-1": 186, "symmetry": "B", "area_percent_of_strongest": "<1", "kinetic_energy_and_motion": "Zn 80%"}, {"frequency_cm-1": 211, "symmetry": "E", "area_percent_of_strongest": "<1", "kinetic_energy_and_motion": "Zn 59%, Sn 36%"}, {"frequency_cm-1": 331, "symmetry": "E", "area_percent_of_strongest": "<1", "kinetic_energy_and_motion": "N 39%, Si 34%, Zn 19%; shifts SiN₄ groups"}, {"frequency_cm-1": 388, "symmetry": "B", "area_percent_of_strongest": "<1", "kinetic_energy_and_motion": "N 43%, Si 26%, Sn 18%; shifts SiN₄ groups"}, {"frequency_cm-1": 480, "symmetry": "E", "area_percent_of_strongest": 1, "kinetic_energy_and_motion": "N 86%; turns SiN₄ groups"}, {"frequency_cm-1": 536, "symmetry": "B", "area_percent_of_strongest": 1, "kinetic_energy_and_motion": "N 66%, Si 32%; bends SiN₄ groups"}, {"frequency_cm-1": 549, "symmetry": "A", "area_percent_of_strongest": 3, "kinetic_energy_and_motion": "N 100%; bends SiN₄ groups"}, {"frequency_cm-1": 600, "symmetry": "A", "area_percent_of_strongest": 100, "kinetic_energy_and_motion": "N 100%; turns SiN₄ groups"}, {"frequency_cm-1": 608, "symmetry": "E", "area_percent_of_strongest": 11, "kinetic_energy_and_motion": "N 76%, Si 19%; bends SiN₄ groups"}, {"frequency_cm-1": 657, "symmetry": "B", "area_percent_of_strongest": 7, "kinetic_energy_and_motion": "N 95%; bends SiN₄ groups"}, {"frequency_cm-1": 782, "symmetry": "E", "area_percent_of_strongest": 3, "kinetic_energy_and_motion": "N 74%, Si 26%; stretches Si–N antisymmetrically"}, {"frequency_cm-1": 787, "symmetry": "B", "area_percent_of_strongest": "<1", "kinetic_energy_and_motion": "N 74%, Si 26%; stretches Si–N antisymmetrically"}, {"frequency_cm-1": 798, "symmetry": "A", "area_percent_of_strongest": 6, "kinetic_energy_and_motion": "N 100%; stretches Si–N symmetrically"}], "optical_modes_by_where_symmetry_allows_them": {"Raman": "3A", "Raman and infrared": "6B + 6E"}, "mean_electronic_permittivity": 5.69}, "structure": {"cell": {"a": 4.589, "c": 8.936}, "sites": [["Zn", "2a", 0, 0, 0], ["Zn", "2c", 0, 0.5, 0.25], ["Sn", "2b", 0, 0, 0.5], ["Si", "2d", 0, 0.5, 0.75], ["N", "8g", 0.2197, 0.2762, 0.8626]], "relaxed_in": "r²SCAN", "starting_structure": "a calculated one from the Open Quantum Materials Database"}, "ground_state": {"method": "r²SCAN", "program": "dft", "energy_above_hull_meV_per_atom": 26, "magnetic_order": "none"}, "notes_on_the_results": {"notes": ["In the vibration at 600 cm⁻¹, with the largest move of an atom taken as 0.1 Å, the first-order changes of length include +0.02 Å for Si–N (1.76 Å long), −0.06 to −0.05 Å for Zn–N (2.03 to 2.07 Å long) and +0.08 Å for Sn–N (2.05 Å long).", "With a least direct gap of only 1.96 eV in r²SCAN, the Raman strengths are rough, and in our test a gap of 1.2 eV gave ZnO the wrong strongest line. They grow fast as a gap narrows, so any error in the gap shows in them, and a laser of 2.33 eV that is near the real gap, or above it, gives other strengths, by resonance.", "Polar modes are given at their transverse frequencies, with only the Raman area that is scattered within about 15 cm⁻¹ of those. Their longitudinal and oblique waves scatter at other frequencies, up to 882 cm⁻¹, and are left out of the lines, the total and the shares."]}, "run_times": {"this_property": ["r²SCAN DFPT Γ-point phonons, permittivity and Born charges with their ground state (8 atoms, 144 k-points, further k-points of its own for the field's response): 20 s on 16 vCPUs (AMD EPYC).", "r²SCAN DFPT Raman tensors and χ⁽²⁾ with their ground state (8 atoms, 5×5×5 k-mesh, 8×8×8 k-mesh for the density and further k-points of its own for the field's response): 66 s on 16 vCPUs (AMD EPYC).", "Together these used 23 vCPU-minutes."]}}